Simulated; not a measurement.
{"step": "Si3H8* + F* → SiH3SiH2SiH2* + HF*", "face": "C54-TiSi₂(131)", "about": "Part of a network of reactions for the thermal atomic layer deposition of TiSi2 on itself. The slab was cut from the crystal at rev-vdW-DF2's lattice (a = 4.805, b = 8.267, c = 8.541 Å), and is 7.5 Å thick, with its lowest 50% of atoms held and Si and Ti outermost. In rev-vdW-DF2 its surface energy is 10% above that of the lowest face that was tried, (111), at chemical potentials midway between those of the film's equilibria with its two neighbouring solids. In rev-vdW-DF2's tests of this slab with Cl, CO and an adatom, a finer k-mesh than the energies' moved an energy of adsorption by up to 0.01 eV (0.8%), a wider cell (where the site was the same) by 0.008 eV (0.5%), and more held layers by 0.01 eV (0.7%), where the percentages are of those energies' mean size. By rev-vdW-DF2's static energies this ending would take up more Si even at the film's Si-poor limit, so a lone fragment here binds to a face that would probably be partly covered. The film is taken to be this form of the crystal, though it may grow in another, or be amorphous.", "method": "Plane-wave PAW DFT in our DFT code. rev-vdW-DF2 made the structures and vibrations, from starts that learned potentials proposed, and r²SCAN+rVV10, optB88-vdW and RPBE are single points on those structures. optB88-vdW is close kin to rev-vdW-DF2, so their agreement shows little, and RPBE has no dispersion, so it binds large fragments too weakly. A star marks what is adsorbed. Each fragment is alone in its cell on a clean face, where a film that grows is crowded and rough. Energies are electronic, with no zero-point energy unless they say so. The slab is Ti24Si48, with its lowest 36 atoms held, in a cell of 1.11 nm² by 25 Å, with a dipole correction. Its k-mesh is 2×2 shifted for structures and 3×3 shifted for energies, which are extrapolated from a Gaussian smearing of 0.2 eV. Each energy had a search for lower electronic states. rev-vdW-DF2's also tested for a magnet, and the other methods have spin only where it found one. Wavenumbers are with the slab held still, so by the reduced mass the stretch of a bond to one of its atoms is too low, by up to about half where that atom is much the lighter. Reactants and products are each at their lowest found, and apart, from runs that aren't among those timed here. For a metal complex that any cycle doses, a whole silane, H2, O2, O3 and N2O, that is only among the forms in which it lands from the gas. Atoms count as bonded within 1.22 times the sum of their covalent radii plus 0.1 Å, and hollows of different stacking aren't told apart.", "search": "The learned potential PET-MAD began 18 scans and 40 guesses with the bonds half made, and refined the lowest, which it also tried at 24 other places. Another learned potential climbed from 32 copies of the lowest tops. DFT tried 3 of the lowest paths, and a lower one may exist. Moves between sites and conformers are taken to be faster than the step. One calculator jumped between all these structures, which is the likely cause of any warning on its trajectory's energy.", "known_errors": ["Against 15 barriers of small molecules on Ru, Rh, Ir and NiAl, derived from measurements (three are those of functionals that match molecular beams, one of them RPBE), the mean absolute error was 0.41 eV (46% of the mean size) in rev-vdW-DF2, 0.50 (55%) in r²SCAN+rVV10, 0.35 (39%) in optB88-vdW and 0.16 (18%) in RPBE. On average rev-vdW-DF2 put the 7 from the gas 0.56 eV (77%) too low, the 5 splittings on the surface 0.29 eV (31%) too low and the 3 recombinations 0.28 eV (22%) too high. In rev-vdW-DF2, 29 differences between them of over 0.2 eV (0.87 on average) were 58% off, and 86% had the right sign. So rev-vdW-DF2 missed our pass mark (0.2 eV and 25%, with differences under 50% off and 85% right in sign). RPBE met it. Trends between faces are barely tested. No measured case had a halogen, a precursor or a large ligand, or was on Mo or a silicide.", "A random 162 steps were searched again on PET-MAD alone, about three times as hard and from another seed. In rev-vdW-DF2 its top was over 0.1 eV lower (about 14% of a typical barrier) in 24, and that much higher in 11. Only 10 of the lower ones were converged saddles that lead to the products, and those were at most 0.5 eV lower.", "As a test of the program alone, VASP made r²SCAN+rVV10 single points on the same structures for 1099 steps of smaller fragments without spin. Its barriers differed from our DFT code's by a mean 0.004 eV (0.6% of their mean size), and by at most 0.03."], "outcome": "On the lowest proposed path DFT couldn't converge this step's saddle, so the barrier is only an estimate, which may be too high or too low. The top is no stationary point: DFT relaxed it with its reacting coordinates held where PET-MAD's path was highest, and with springs on any other bond within the adsorbate that was about to part. ", "reaction_energy_eV": {"rev-vdW-DF2": 0.82, "r²SCAN+rVV10": 0.92, "optB88-vdW": 0.86, "RPBE": 0.71, "range": "0.21 eV, 25% of their mean size (0.10 eV without RPBE)", "signs": "agree"}, "in_rev-vdW-DF2": {"apart": {"Si3H8*": "Si to 1 Si and 2 Ti (×2); H to 1 Ti (×3); Si to 2 Si and 1 Ti; H to 1 Si", "F*": "F to 1 Ti", "HF*": "F to 1 Ti", "SiH3SiH2SiH2*": "Si to 3 Si and 2 Ti; H to 1 Ti (×3); Si to 2 Ti; Si to 1 Ti"}, "at_the_top": {"bonds_to_the_slab_Å": {"Si1–Ti(s)": [2.54], "Si1–Si(s)": [2.58, 2.68], "H3–Ti(s)": [1.83], "Si5–Si(s)": [2.48], "Si5–Ti(s)": [2.73], "H6–Ti(s)": [1.89], "Si8–Ti(s)": [2.63], "H10–Ti(s)": [2.07], "H11–Ti(s)": [2.06], "F12–Ti(s)": [2.15]}, "own_bonds_Å": {"Si1–H3": 1.77, "Si1–H4": 1.5, "Si1–Si5": 2.64, "Si5–H6": 1.63, "Si5–H7": 1.51, "Si5–Si8": 2.33, "Si8–H9": 1.49, "Si8–H10": 1.57, "Si8–H11": 1.56}, "bader_charge_e": -1.07, "bader_charges_e": {"Si1": 0.58, "Si5": 1.19, "Si8": 1.5, "F12": -0.75}, "work_function_eV": {"clean": 4.38, "with_it": 4.17}, "d_band_centre_of_the_bonded_atoms_when_clean_eV": 1.09, "largest_move_of_a_slab_atom_Å": 0.29, "structure_Å": "Si1 0.00 0.00 1.74; H2 -0.42 2.26 2.09; H3 1.36 0.92 1.08; H4 0.82 -0.75 2.75; Si5 -2.09 -1.61 1.86; H6 -3.25 -2.62 1.31; H7 -1.58 -2.55 2.93; Si8 -3.47 0.15 2.51; H9 -3.74 0.68 3.88; H10 -4.86 0.02 1.80; H11 -3.03 1.37 1.65; F12 -0.48 3.25 2.09; Ti(s) 0.55 0.92 -0.56; Si(s) 1.10 -1.65 -0.06; Si(s) -1.58 -0.41 -0.25; Ti(s) -3.10 -2.37 -0.56; Ti(s) -4.06 0.68 0.01; Ti(s) -0.40 3.88 0.04"}}, "notes": ["Past the top further bonds part, to give SiH3SiHSiH2* + HF* + H*, so the path doesn't end at the equation's products, and any backward rate follows only from detailed balance."], "doubts": ["Some of these results are doubtful; see the notes after them."], "notes_on_the_results": {"doubts": ["SiH3SiH2SiH2* is 0.20 eV higher in rev-vdW-DF2 in the lowest pose found with no bond past the usual limit."]}, "run_times": ["a search for a fragment's poses with the learned potential PET-MAD (83 atoms): 1,132 s on 16 vCPUs (AMD EPYC).", "a search for a step's saddles with the learned potential PET-MAD (84 atoms): 4,066 s on 16 vCPUs (Intel Xeon).", "rev-vdW-DF2 search for a saddle and its ends in our DFT code, with the learned potential PET-MAD choosing the steps (84 atoms): 5,139 s on 16 vCPUs (Intel Xeon).", "rev-vdW-DF2 relaxation of a slab in our DFT code (72 atoms): 31 s on 16 vCPUs (AMD EPYC).", "rev-vdW-DF2 single point on a slab in our DFT code, with a search for lower electronic states, 3 runs (72 to 84 atoms): 14 to 344 s each on 16 vCPUs (AMD EPYC).", "r²SCAN+rVV10 single point on a slab in our DFT code, with a search for lower electronic states, 2 runs (72 to 84 atoms): 104 to 139 s each on 16 vCPUs (AMD EPYC, Intel Xeon).", "optB88-vdW single point on a slab in our DFT code, with a search for lower electronic states, 2 runs (72 to 84 atoms): 31 to 36 s each on 16 vCPUs (AMD EPYC).", "RPBE single point on a slab in our DFT code, with a search for lower electronic states, 2 runs (72 to 84 atoms): 40 to 49 s each on 16 vCPUs (AMD EPYC, Intel Xeon).", "searches for saddles and their ends with a learned potential, and not DFT (84 atoms): 30 s on one shared H100.", "rev-vdW-DF2 force constants of an adsorbate by finite differences in our DFT code, 2 runs (84 atoms): 669 to 736 s each on 16 vCPUs (Intel Xeon)."]}